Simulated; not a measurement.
{"material": "amorphous Al₆₁Si₂₁La₁₈ oxynitride with 40% N", "family": "amorphous high-κ oxides", "design": {"base": "Al", "second": "Si", "second_percent": 21, "third": "La", "third_percent": 18, "fourth": null, "fourth_percent": 0, "nitrogen": 40}, "nominal_atomic_percent": {"Al": 26.1, "La": 7.7, "N": 22.89, "O": 34.33, "Si": 8.98}, "method": "One cell of this glass, which learned potentials quenched from the melt and DFT then relaxed. One cell's values scatter about the glass's. Springs kept the hot anions from pairing. So fast a quench leaves more disorder than a real glass has, and the composition may really crystallise or unmix. VASP then calculated the cells in r²SCAN+rVV10 at one k-point, without spin. A cell counts as relaxed if no force is over 0.15 eV/Å. A learned potential proposes how the ions follow a strain or a field, and directions in which it slides are pinned. That can leave one cell's modulus a fifth too high. The moduli are Voigt's averages, an upper bound. Neighbours are counted within 1.32 times the cation's usual distance to its three nearest anions, and their means are over the cations. The mean bond length averages each kind of bond's median. The formation energy is from the elements' crystals and molecules, whose runs had their own cutoff and k-meshes, with no correction. The electrons' responses are plain r²SCAN's. The spectrum is of independent electrons on a finer mesh, with the empty bands raised by HSE06's shift. Tauc's line is fitted where α is 30,000 to 200,000 per cm, and no gap is given where it ends well below the cells' lowest transitions. The index is at 633 nm, from ε∞ in a finite field, with that spectrum's dispersion.", "check_against_measurements": {"summary": "Against measurements on dense films and bulk glasses of oxides and oxynitrides, this method's mean error, and its root-mean-square error in a change, were: density 1% low and 5% (45 cases); Young's modulus 18% low and 21% (29 cases); index 1% high and 3% (34 cases); dielectric constant κ 3% low and 37% (76 cases); Tauc gap 13% low and 23% (31 cases, and 1 with no value). Over amorphous materials of all sorts, they were 1% high and 2% for 50 bond lengths, and 1% high and 13% for 53 coordination numbers. No formation energy or thermal conductivity was compared.", "properties": {"density": {"bar": "met", "least_change_taken_as_resolved": "12%"}, "Young's modulus": {"bar": "missed, with an error in a change of 21% (23% among films), against a bar of 11% and 64% for predicting no change", "least_change_taken_as_resolved": "26%"}, "refractive index": {"bar": "missed, with an error in a change of 4.1% among films, against a bar of 3.5% and 19% for predicting no change", "least_change_taken_as_resolved": "7%"}, "dielectric constant κ": {"bar": "missed, with an error in a change of 37% (45% among films), against a bar of 15% and 90% for predicting no change", "least_change_taken_as_resolved": "57%"}, "Tauc gap": {"bar": "missed, with an error in a change of 23%, against a bar of 9% and 39% for predicting no change", "least_change_taken_as_resolved": "26%"}, "mean bond length": {"bar": "missed, with an error in a change of 2.7% among films, against a bar of 2% and 22% for predicting no change", "least_change_taken_as_resolved": "4%"}, "mean coordination number": {"bar": "missed, with an error in a change of 13% (15% among films), against a bar of 10% and 69% for predicting no change", "least_change_taken_as_resolved": "17%"}}}, "atoms_in_the_cell": {"Al": 26, "La": 7, "N": 23, "O": 33, "Si": 9}, "density_g_per_cm3": 3.935, "youngs_modulus_gpa": 159.952, "mean_coordination": 4.667, "mean_bond_length_angstrom": 1.992, "formation_energy_ev_per_atom": -2.492, "bulk_modulus_gpa": 127.452, "shear_modulus_gpa": 61.957, "failures": [], "structure_from_the_learned_potential": {"cubic_cell_side_angstrom": 10.541, "positions_angstrom": {"Al": [[6.236, 2.032, 1.234], [1.307, 4.604, 2.482], [9.874, 3.975, 7.436], [6.522, 5.858, 8.202], [9.868, 0.587, 5.305], [5.118, 3.035, 8.425], [8.355, 6.865, 6.044], [3.318, 8.241, 0.394], [7.638, 9.58, 7.066], [2.403, 4.329, 7.142], [2.751, 7.307, 5.348], [0.664, 3.446, 9.917], [1.0, 2.686, 4.935], [9.344, 6.48, 2.872], [3.528, 1.77, 3.216], [4.847, 7.286, 2.576], [7.913, 3.369, 9.545], [3.236, 9.701, 2.947], [6.104, 3.08, 3.693], [1.632, 5.93, 9.987], [0.203, 5.514, 5.311], [9.824, 0.631, 10.019], [7.3, 1.955, 6.573], [6.495, 5.776, 4.468], [9.427, 9.628, 2.236], [0.326, 8.264, 0.656]], "La": [[4.028, 1.047, 6.321], [0.342, 8.131, 7.826], [4.074, 4.51, 0.795], [9.116, 3.126, 2.505], [6.698, 8.493, 0.286], [6.507, 10.302, 3.83], [3.457, 0.646, 10.364]], "N": [[7.239, 4.528, 3.266], [5.28, 7.269, 4.286], [9.49, 4.374, 9.389], [10.43, 8.042, 2.527], [7.026, 3.662, 0.663], [3.969, 7.97, 6.658], [5.785, 6.245, 1.464], [8.584, 5.924, 1.238], [2.464, 0.658, 2.18], [0.635, 1.725, 0.225], [1.344, 4.547, 0.708], [2.928, 2.74, 4.7], [6.021, 1.458, 7.898], [10.539, 6.935, 9.963], [8.28, 1.549, 9.654], [4.389, 8.838, 1.764], [0.83, 7.262, 5.483], [4.832, 2.638, 2.348], [10.454, 5.158, 3.53], [2.39, 8.511, 3.962], [5.914, 0.521, 0.174], [6.586, 6.455, 6.42], [0.84, 4.019, 6.199]], "O": [[7.244, 1.698, 2.732], [7.804, 6.559, 9.269], [3.048, 5.457, 5.721], [8.423, 3.119, 7.053], [8.283, 0.433, 6.15], [7.234, 9.728, 8.747], [5.152, 4.418, 4.627], [6.25, 9.206, 6.04], [3.85, 3.304, 7.244], [4.933, 6.376, 8.736], [6.224, 1.986, 5.154], [0.89, 1.008, 6.14], [7.734, 9.246, 2.295], [4.212, 0.245, 4.048], [9.466, 5.663, 6.639], [9.839, 2.159, 4.591], [10.204, 9.609, 4.527], [9.621, 9.575, 0.389], [1.81, 9.089, 0.243], [2.335, 7.081, 8.521], [4.218, 2.758, 9.884], [0.39, 2.509, 8.281], [10.15, 0.671, 2.408], [2.963, 6.58, 0.469], [10.521, 10.485, 8.44], [2.959, 5.009, 3.14], [8.208, 6.826, 4.284], [8.792, 8.332, 6.858], [6.487, 4.142, 8.57], [1.066, 2.778, 2.829], [2.496, 0.726, 8.137], [4.203, 8.726, 9.435], [1.831, 4.592, 8.785]], "Si": [[6.831, 0.733, 9.292], [3.533, 4.357, 4.548], [7.07, 5.117, 1.614], [3.882, 7.537, 8.309], [5.481, 7.727, 5.897], [0.983, 1.386, 1.848], [0.705, 8.358, 4.106], [9.141, 5.923, 10.117], [0.962, 1.086, 7.797]]}}, "structure_relaxed_by_dft": {"cubic_cell_side_angstrom": 10.542, "positions_angstrom": {"Al": [[6.237, 2.038, 1.235], [1.318, 4.609, 2.477], [9.877, 3.966, 7.44], [6.524, 5.862, 8.206], [9.86, 0.583, 5.308], [5.119, 3.043, 8.419], [8.357, 6.855, 6.046], [3.319, 8.244, 0.399], [7.635, 9.581, 7.063], [2.397, 4.329, 7.137], [2.74, 7.308, 5.354], [0.67, 3.443, 9.911], [0.993, 2.694, 4.914], [9.348, 6.476, 2.87], [3.526, 1.776, 3.213], [4.844, 7.285, 2.576], [7.914, 3.369, 9.547], [3.239, 9.704, 2.944], [6.109, 3.082, 3.697], [1.635, 5.93, 9.988], [0.195, 5.506, 5.311], [9.82, 0.62, 10.027], [7.297, 1.958, 6.573], [6.502, 5.782, 4.457], [9.428, 9.619, 2.258], [0.33, 8.274, 0.661]], "La": [[4.031, 1.063, 6.312], [0.328, 8.118, 7.822], [4.086, 4.514, 0.792], [9.123, 3.119, 2.489], [6.711, 8.471, 0.292], [6.497, 10.3, 3.814], [3.481, 0.636, 10.372]], "N": [[7.238, 4.531, 3.26], [5.291, 7.272, 4.282], [9.494, 4.374, 9.393], [10.441, 8.032, 2.526], [7.037, 3.662, 0.664], [3.966, 7.968, 6.658], [5.78, 6.242, 1.461], [8.575, 5.947, 1.234], [2.468, 0.662, 2.175], [0.618, 1.73, 0.227], [1.356, 4.536, 0.704], [2.926, 2.743, 4.701], [6.021, 1.462, 7.913], [0.001, 6.935, 9.974], [8.287, 1.548, 9.644], [4.4, 8.846, 1.766], [0.817, 7.259, 5.483], [4.835, 2.641, 2.347], [10.458, 5.152, 3.524], [2.382, 8.535, 3.98], [5.929, 0.519, 0.184], [6.585, 6.455, 6.423], [0.83, 4.012, 6.195]], "O": [[7.236, 1.706, 2.743], [7.809, 6.563, 9.262], [3.036, 5.459, 5.724], [8.425, 3.124, 7.032], [8.276, 0.435, 6.153], [7.234, 9.722, 8.749], [5.158, 4.422, 4.625], [6.241, 9.216, 6.042], [3.857, 3.322, 7.238], [4.944, 6.391, 8.745], [6.209, 1.995, 5.165], [0.882, 0.99, 6.145], [7.732, 9.226, 2.309], [4.21, 0.25, 4.041], [9.473, 5.663, 6.655], [9.842, 2.148, 4.58], [10.183, 9.607, 4.515], [9.611, 9.572, 0.399], [1.815, 9.106, 0.277], [2.331, 7.083, 8.527], [4.225, 2.761, 9.881], [0.393, 2.511, 8.28], [10.162, 0.658, 2.409], [2.958, 6.587, 0.477], [10.525, 10.478, 8.447], [2.962, 5.013, 3.141], [8.225, 6.815, 4.288], [8.792, 8.338, 6.838], [6.488, 4.146, 8.578], [1.069, 2.778, 2.829], [2.504, 0.731, 8.14], [4.195, 8.734, 9.437], [1.827, 4.597, 8.778]], "Si": [[6.837, 0.73, 9.301], [3.536, 4.358, 4.552], [7.072, 5.119, 1.613], [3.879, 7.543, 8.307], [5.48, 7.726, 5.895], [0.988, 1.384, 1.843], [0.7, 8.358, 4.104], [9.143, 5.927, 10.118], [0.963, 1.084, 7.801]]}}, "run_times": ["melt and quench on the learned potential PET-MAD-S 1.6 (with VASP's single points, to correct its pressure), 6 runs (96 to 103 atoms): 6,223 to 7,053 s each on 4 vCPUs (AMD EPYC).", "r²SCAN+rVV10 relaxation in VASP, 6 runs (96 to 103 atoms): 309 to 1,131 s each on 16 vCPUs (AMD EPYC, Intel Xeon).", "r²SCAN response to a field in VASP, 4 runs (96 to 98 atoms): 1,545 to 2,170 s each on 16 vCPUs (AMD EPYC).", "r²SCAN+rVV10 force constants in VASP, 4 runs (96 to 98 atoms): 661 to 700 s each on 16 vCPUs (AMD EPYC, Intel Xeon).", "r²SCAN+rVV10 elastic constants in VASP, 6 runs (96 to 103 atoms): 813 to 1,314 s each on 16 vCPUs (AMD EPYC).", "HSE06 levels in VASP, 4 runs (96 to 98 atoms): 114 to 199 s each on 16 vCPUs (AMD EPYC, Intel Xeon).", "r²SCAN optical spectrum in VASP, 4 runs (96 to 98 atoms): 555 to 683 s each on 16 vCPUs (AMD EPYC)."]}